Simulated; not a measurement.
{"formula": "CrPSe2S2", "space_group": "C2/m", "property": "phonon spectrum", "method": {"name": "harmonic phonons by finite displacements in r²SCAN+rVV10", "program": "The DFT code for the forces and phonopy 4.13 for the interpolation, with our own scripts for the force constants and sums", "known_error": "In our tests of r²SCAN on magnetic insulators, mostly with a U, the highest optical frequency at Γ, without any longitudinal shift, was typically 1% from the measured one and at worst 35% (17 crystals), and the entropy, which lacks the spins' part, up to 22% too low (4)."}, "notes": ["The force constants are from frozen waves at 6 distinct wavevectors, on a superlattice that is at least 12 Å across.", "The LO–TO splitting is from Born charges and ε∞ found by perturbation theory with PBEsol+U, on the crystal as relaxed in PBEsol+U, with a U of 2.8 eV on Cr, so the longitudinal modes and the highest frequency are less sure than the rest.", "The optical frequencies at Γ are without the shift of the longitudinal modes.", "The sums over the modes are given whether or not the crystal survives to each temperature, and leave out anharmonicity, thermal expansion and the spins' part.", "An instability between the calculated wavevectors could be missed, as could a weak one to a uniform strain.", "The Debye temperature is that of a Debye spectrum with the same mean frequency, and can lie far from the usual one, which rests on the sound waves.", "The dispersion's lines are in the reciprocal axes of the conventional cell, and run from Γ up to the wave that doubles the primitive cell. A point with * is interpolated, which is least sure for the lowest branches, and can make a real mode imaginary. At ζ = 0 the longitudinal modes have their shift for that direction.", "Wavevectors q are in the reciprocal axes of the conventional cell.", "The remaining notes are on the crystal's structure and ground state.", "Without a U, the gap in r²SCAN+rVV10 of a compound with moments on an open d shell can be several times too narrow.", "r²SCAN+rVV10 can choose the wrong magnetic order, or give one to a crystal that really has none."], "caution": "Some of these results are doubtful; see the notes after them.", "structure": {"cell": {"a": 11.299, "b": 7.524, "c": 6.19, "beta": 91.71}, "sites": [["Cr", "4g", 0, 0.2436, 0], ["P", "4i", 0.2017, 0, 0.8396], ["Se", "4i", 0.1282, 0, 0.172], ["Se", "4i", 0.3985, 0, 0.7896], ["S", "8j", 0.1352, 0.2276, 0.7098]], "relaxed_in": "r²SCAN+rVV10", "starting_structure": "a calculated one from the Open Quantum Materials Database"}, "values": {"has_imaginary_modes": false, "highest_frequency_cm-1": 597, "optical_frequencies_at_gamma_cm-1": [79, 93, 103, 117, 120, 133, 138, 141, 143, 153, 161, 162, 186, 193, 195, 204, 210, 232, 246, 247, 258, 266, 282, 302, 304, 326, 338, 422, 432, 512, 520, 576, 583], "highest_longitudinal_frequency_at_gamma_cm-1": 597, "frequencies_at_zone_boundary_cm-1": {"q = (0, 0, 1/2)": [25, 30, 51, 79, 92, 103, 114, 117, 131, 137, 139, 145, 154, 162, 164, 188, 193, 194, 200, 213, 232, 246, 248, 257, 269, 278, 300, 303, 324, 340, 421, 436, 511, 526, 582, 582], "q = (1, 0, 0)": [50, 81, 82, 87, 90, 104, 107, 120, 122, 130, 134, 145, 153, 163, 176, 186, 197, 200, 205, 207, 235, 250, 260, 261, 268, 278, 302, 303, 317, 336, 421, 453, 517, 522, 567, 581], "q = (1/2, 1/2, 0)": [54, 58, 60, 83, 92, 95, 110, 111, 130, 136, 140, 146, 154, 160, 173, 186, 193, 194, 205, 211, 243, 244, 250, 260, 267, 279, 300, 304, 321, 338, 430, 431, 514, 518, 574, 590], "q = (1/2, 1/2, 1/2)": [55, 60, 64, 86, 92, 93, 106, 117, 136, 136, 142, 144, 154, 162, 171, 186, 190, 195, 207, 210, 243, 243, 250, 259, 265, 279, 298, 303, 323, 335, 431, 432, 515, 520, 581, 581], "q = (1, 0, 1/2)": [63, 84, 85, 91, 95, 99, 108, 123, 126, 129, 134, 140, 150, 163, 179, 186, 198, 199, 202, 208, 234, 250, 258, 263, 264, 281, 298, 303, 321, 329, 425, 446, 519, 521, 574, 576]}, "dispersion_cm-1": {"(ζ, 0, 0)": {"ζ = 0": [0, 0, 0, 79, 93, 103, 117, 119, 133, 138, 141, 145, 153, 161, 162, 186, 194, 195, 204, 210, 232, 247, 247, 262, 265, 282, 302, 310, 326, 340, 432, 448, 512, 522, 576, 583], "ζ = 1/2*": [29, 47, 71, 87, 91, 113, 114, 116, 126, 128, 135, 143, 147, 161, 176, 190, 196, 200, 202, 207, 233, 249, 254, 261, 266, 279, 301, 308, 322, 339, 427, 451, 514, 522, 570, 583], "ζ = 1": [50, 81, 82, 87, 90, 104, 107, 120, 122, 130, 134, 145, 153, 163, 176, 186, 197, 200, 205, 207, 235, 250, 260, 261, 268, 278, 302, 303, 317, 336, 421, 453, 517, 522, 567, 581]}, "(0, ζ, 0)": {"ζ = 0": [0, 0, 0, 79, 93, 103, 117, 121, 133, 138, 141, 143, 153, 162, 162, 186, 193, 195, 204, 210, 232, 247, 256, 258, 266, 282, 302, 304, 326, 338, 422, 432, 512, 520, 576, 597], "ζ = 1/2*": [45, 68, 74, 80, 92, 93, 110, 119, 119, 128, 128, 152, 157, 170, 173, 186, 192, 194, 204, 211, 243, 245, 247, 262, 270, 281, 301, 302, 321, 337, 420, 439, 515, 517, 574, 591], "ζ = 1": [50, 81, 82, 87, 90, 104, 107, 120, 122, 130, 134, 145, 153, 163, 176, 186, 197, 200, 205, 207, 235, 250, 260, 261, 268, 278, 302, 303, 317, 336, 421, 453, 517, 522, 567, 581]}, "(0, 0, ζ)": {"ζ = 0": [0, 0, 0, 79, 93, 103, 117, 119, 133, 138, 141, 143, 153, 161, 162, 187, 193, 195, 204, 210, 232, 247, 247, 258, 265, 282, 302, 304, 326, 339, 423, 432, 512, 521, 576, 583], "ζ = 1/4*": [17, 21, 35, 79, 93, 103, 117, 117, 132, 137, 140, 144, 154, 162, 163, 187, 194, 194, 202, 211, 232, 246, 248, 257, 267, 280, 300, 304, 325, 339, 422, 434, 511, 523, 578, 584], "ζ = 1/2": [25, 30, 51, 79, 92, 103, 114, 117, 131, 137, 139, 145, 154, 162, 164, 188, 193, 194, 200, 213, 232, 246, 248, 257, 269, 278, 300, 303, 324, 340, 421, 436, 511, 526, 582, 582]}}, "density_of_states": {"bin_width_cm-1": 40, "percent_of_modes": [1, 7, 14, 14, 14, 8, 13, 7, 5, 0, 5, 1, 4, 2, 6]}, "mean_frequency_cm-1": 238, "mean_frequency_by_element_cm-1": {"Cr": 230, "P": 383, "Se": 157, "S": 249}, "debye_temperature_of_the_mean_frequency_K": 456, "widest_gap_cm-1": 79, "branch_groups": [{"branches": 20, "range_cm-1": [0, 213], "kinetic_energy_percent": {"Se": 51, "S": 32}}, {"branches": 5, "range_cm-1": [232, 270], "kinetic_energy_percent": {"Cr": 60, "S": 22, "Se": 16}}, {"branches": 1, "range_cm-1": [276, 282], "kinetic_energy_percent": {"S": 89}}, {"branches": 2, "range_cm-1": [297, 310], "kinetic_energy_percent": {"S": 41, "P": 29, "Se": 28}}, {"branches": 2, "range_cm-1": [317, 341], "kinetic_energy_percent": {"Cr": 53, "S": 45}}, {"branches": 2, "range_cm-1": [420, 453], "kinetic_energy_percent": {"P": 81, "Se": 14}}, {"branches": 2, "range_cm-1": [511, 526], "kinetic_energy_percent": {"S": 50, "P": 48}}, {"branches": 2, "range_cm-1": [567, 597], "kinetic_energy_percent": {"P": 60, "S": 39}}], "zero_point_energy_meV_per_atom": 44.2, "vibrational_free_energy_meV_per_atom": {"50 K": 44, "100 K": 41, "200 K": 26, "298 K": 1, "600 K": -114, "1000 K": -326}, "vibrational_entropy_J_per_K_mol_atoms": {"50 K": 2.7, "100 K": 8.7, "200 K": 19.8, "298 K": 28.0, "600 K": 44.2, "1000 K": 56.7}, "isochoric_heat_capacity_J_per_K_mol_atoms": {"50 K": 5.3, "100 K": 12.4, "200 K": 19.2, "298 K": 21.8, "600 K": 24.1, "1000 K": 24.6}, "isochoric_specific_heat_at_298_K_J_per_g_K": 0.43, "mean_on_site_force_constant_N_per_m": {"Cr": 184, "P": 321, "Se": 143, "S": 158}, "rms_displacement_along_one_axis_at_298_K_Å": {"Cr": 0.095, "P": 0.097, "Se": 0.099, "S": 0.116}, "rms_displacement_along_one_axis_at_0_K_Å": {"Cr": 0.044, "P": 0.047, "Se": 0.042, "S": 0.056}, "rms_displacement_by_axis_at_298_K_Å": {"Cr": {"a": 0.084, "b": 0.087, "c": 0.113}, "P": {"a": 0.083, "b": 0.096, "c": 0.109}, "Se": {"a": 0.09, "b": 0.095, "c": 0.11}, "S": {"a": 0.11, "b": 0.112, "c": 0.124}}}, "ground_state": {"method": "r²SCAN+rVV10", "program": "dft", "energy_above_hull_meV_per_atom": 0, "magnetic_order": "antiferromagnetic"}, "notes_on_the_results": {"notes": ["The zone's boundary is listed only where a wave doubles the cell. The softest mode there has 54% of its kinetic energy on Se, 19% on S, 17% on Cr and 10% on P, and moves the atoms mostly along a.", "The displacements are rough, since they rest on long waves that slide layers, chains or molecules past one another.", "The forces are those of its calculated antiferromagnetic order at 0 K."]}, "run_times": {"this_property": ["r²SCAN+rVV10 single point, 92 runs (spin-polarised): from 15 s (24 atoms, 48 k-points) to 65 s (48 atoms, 24 k-points) on 16 vCPUs, summing to 64 min.", "PBEsol+U single point (24 atoms, 18 k-points, spin-polarised): 17 s on 4 vCPUs (AMD EPYC).", "PBEsol+U relaxation, 2 runs (24 atoms, spin-polarised): 19 s (75 k-points, 2 steps) and 20 s (18 k-points, 9 steps) on 16 vCPUs (AMD EPYC).", "PBEsol+U single point with band energies, 2 runs (24 atoms, 75 k-points, spin-polarised): 31 s (bands at 42 k-points) and 32 s (bands at 32 k-points) on 16 vCPUs (AMD EPYC).", "PBEsol+U DFPT permittivity and Born charges with their ground state (24 atoms, 48 k-points, further k-points of its own for the field's response, spin-polarised): 3.6 min on 16 vCPUs (AMD EPYC).", "phonopy, phonon spectrum and thermal properties from given force constants (12 atoms): 4 s on 4 vCPUs (AMD EPYC).", "phonopy, phonon density of states from given force constants (12 atoms): 3 s on 4 vCPUs (AMD EPYC).", "phonopy, phonon dispersion from given force constants (12 atoms): 2 s on 4 vCPUs (AMD EPYC).", "Together these used 18 vCPU-hours."]}}